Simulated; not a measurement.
{"formula": "Sr3Au2Zn", "space_group": "Pnma", "property": "relaxed structure and formation energy", "method": {"name": "r²SCAN", "program": "dft", "known_error": "On alloys and other crystals with few anions or none in our tests, it missed measured formation enthalpies by 0.05 eV per atom and volumes by 1.5% on average. Its competing phases and elements may have used any of our builds. Put on one zero, their energies agreed within 0.13 meV per atom in nine of ten, but about one magnetic run in fifty ended in another state."}, "notes": ["A learned potential took the relaxation's first steps, and DFT finished it. No distortion of lower symmetry was looked for, except any that an order of spins or orbitals brings, so the crystal may be unstable against one.", "The values with spin–orbit coupling rest on a further run, with no atom moved. All the others leave it out.", "The hull is built from a list of measured and predicted phases of these elements, in the same method. Most of those were relaxed by a learned potential and then loosely by DFT, which in a few left the potential's cell as it was.", "In our tests the cohesive energies of 22 transition metals missed by 0.4 eV per atom on average, and a compound carries its elements' errors in proportion.", "The states at the Fermi level are averaged over about 0.1 eV.", "A label such as Sr1 counts that element's sites, in the structure's order.", "The formation energy is relative to fcc Sr (ferromagnetic in r²SCAN, unlike the real metal; the moments lower that metal by about 8 meV per Sr atom), fcc Au and hcp Zn.", "Our list of phases has no other structure of this formula, so none was compared."], "values": {"formation_energy_eV_per_atom": -0.621, "energy_above_hull_meV_per_atom": 4, "cohesive_energy_eV_per_atom": 2.9, "band_gap_eV": 0.0, "states_at_fermi_level_per_eV_per_atom": 0.56, "unenhanced_sommerfeld_coefficient_mJ_per_K2_per_mol_of_atoms": 1.32, "density_g_per_cm3": 6.58, "volume_Å3_per_atom": 30.36, "magnetic_order": "none", "formation_energy_with_spin_orbit_eV_per_atom": -0.627, "band_gap_with_spin_orbit_eV": 0.0, "states_at_fermi_level_with_spin_orbit_per_eV_per_atom": 0.57, "dimensions_of_bonding": 3, "is_polar": false, "nearest_neighbours_Å": {"Au–Zn": 2.63, "Sr–Zn": 3.21}, "neighbours": {"Sr1": "1 Zn at 3.27 Å, 5 Au (2 at 3.35, 2 at 3.38 and 1 at 3.47 Å) and 5 Sr (2 at 4.08, 1 at 4.10 and 2 at 4.14 Å)", "Sr2": "2 Zn at 3.21 Å, 4 Au (2 at 3.22, 1 at 3.29 and 1 at 3.39 Å) and 5 Sr (1 at 3.95, 2 at 4.03 and 2 at 4.08 Å)", "Sr3": "3 Zn (1 at 3.26 and 2 at 3.36 Å), 5 Au (2 at 3.33, 2 at 3.35 and 1 at 3.39 Å) and 6 Sr at 3.95 to 4.11 Å", "Au1": "1 Zn at 2.73 Å and 7 Sr at 3.22 to 3.47 Å", "Au2": "2 Zn at 2.63 Å (116° apart) and 7 Sr at 3.29 to 3.39 Å", "Zn": "3 Au (2 at 2.63 and 1 at 2.73 Å) and 6 Sr at 3.21 to 3.36 Å"}, "lowest_mixture_of_other_formulas": [{"formula": "Sr5Au4", "space_group": "Pnma", "share_of_atoms": 0.75, "formation_energy_eV_per_atom": -0.751, "structure_is_by_analogy": true}, {"formula": "SrZn2", "space_group": "Imma", "share_of_atoms": 0.25, "formation_energy_eV_per_atom": -0.246, "structure_is_from": "the Materials Project"}], "energy_above_that_mixture_meV_per_atom": 4}, "structure": {"cell": {"a": 12.565, "b": 4.469, "c": 12.977}, "sites": [["Sr", "4c", 0.0574, 0.25, 0.1221], ["Sr", "4c", 0.2035, 0.25, 0.8057], ["Sr", "4c", 0.3771, 0.25, 0.0591], ["Au", "4c", 0.3038, 0.25, 0.4841], ["Au", "4c", 0.4731, 0.25, 0.8152], ["Zn", "4c", 0.1243, 0.25, 0.3656]], "relaxed_in": "r²SCAN", "before_relaxation": {"source": "a calculated one from the Alexandria database", "space_group": "Pnma", "cell": {"a": 12.615, "b": 4.549, "c": 12.944}, "sites": [["Sr", "4c", 0.0546, 0.25, 0.1239], ["Sr", "4c", 0.2066, 0.25, 0.8048], ["Sr", "4c", 0.3762, 0.25, 0.0604], ["Au", "4c", 0.3052, 0.25, 0.4884], ["Au", "4c", 0.4752, 0.25, 0.8148], ["Zn", "4c", 0.124, 0.25, 0.3684]]}}, "notes_on_the_results": {"notes": ["The relaxed crystal is itself among the listed phases, one from Alexandria.", "No lower state came from starting with parallel or opposed spins."]}, "run_times": {"relaxation_and_ground_state": ["The learned potential PET-MAD, first guess at the structure, which DFT may not use (24 atoms): 18 s on 4 vCPUs (Intel Xeon).", "r²SCAN single point, 2 runs (24 atoms): 70 s (48 k-points, light settings) and 1.7 min (12 k-points, spin-polarised) on 4 vCPUs (Intel Xeon).", "r²SCAN single point, 14 runs: from 11 s (24 atoms, 60 k-points, light settings) to 58 s (48 atoms, 24 k-points, spin-polarised, light settings) on 16 vCPUs, summing to 7.7 min.", "r²SCAN relaxation (24 atoms, 48 k-points, 4 steps): 25 s on 16 vCPUs (AMD EPYC).", "r²SCAN single point with band energies (24 atoms, 84 k-points, bands at 81 k-points): 34 s on 16 vCPUs (AMD EPYC).", "r²SCAN single point with density of states (24 atoms, 32 k-points, 256-point k-mesh for the density of states): 25 s on 16 vCPUs (AMD EPYC).", "r²SCAN+SOC single point with density of states (24 atoms, 32 k-points, 256-point k-mesh for the density of states): 3.8 min on 16 vCPUs (Intel Xeon).", "Together these used 3.6 vCPU-hours."]}}